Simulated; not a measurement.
{"formula": "LiYCu2P2", "space_group": "P-3m1", "property": "Seebeck coefficient against doping and temperature", "of": {"carriers": "holes"}, "method": {"name": "Boltzmann equation at a constant relaxation time, on HSE06's bands with spin–orbit coupling, as our own script fitted them to its levels and r²SCAN's", "program": "The DFT code and BoltzTraP2 26.3.1", "known_error": "In our tests on five undoped semimetals at 300 K, it had the wrong sign in two, and missed the measured coefficients by 8 to 79 μV/K, while it gave another, Fe₂VAl, a false gap of about 1 eV. In later tests with the DFT code on ScAs and WSi₂, whose bands overlap by over 1 eV, it had the right signs, and missed their small coefficients by up to 7 μV/K. Our only test on a doped crystal whose bands overlap by over 0.1 eV in r²SCAN was Cu₃SbSe₄, which is really a semiconductor, and there it missed measured coefficients by up to 370 μV/K."}, "notes": ["BoltzTraP2 interpolated the bands from 711 k-points that symmetry leaves distinct, and misses further points near the edges by about 1 meV.", "Each mass is that of one parabolic band with as many holes and the same conductivity or Seebeck coefficient. Those are of the holes alone, and count the undoped crystal's own among them.", "The values without an axis are for grains of all orientations side by side.", "While one sign of carrier conducts, the coefficient depends on how the relaxation time changes with energy, and not on its length. The second set of values has scattering in proportion to the density of states, which in doped crystals missed measurements by more, nearly always falling short, and sometimes had the wrong sign. Among undoped semimetals it had the measured sign in CoSi, NbP, NbAs, TaAs and ScAs, but on r²SCAN's bands not in Fe₂VAl.", "Doping only moves the Fermi level in the static crystal's bands, which is crude at 10²¹ per cm³. Phonon drag and polarons are left out, and whether the crystal can be so doped or so heated isn't calculated."], "caution": "Some of these results are doubtful; see the notes after them.", "structure": {"cell": {"a": 3.964, "c": 6.599}, "sites": [["Li", "1a", 0, 0, 0], ["Y", "1b", 0, 0, 0.5], ["Cu", "2d", "1/3", "2/3", 0.1689], ["P", "2d", "1/3", "2/3", 0.7634]], "relaxed_in": "r²SCAN", "starting_structure": "a calculated one from the Materials Project"}, "values": {"net_doping_per_cm3": [1e+18, 1e+19, 1e+20, 1e+21], "seebeck_coefficient_microvolt_per_K": {"300 K": [-12, -12, -8, 26], "600 K": [-20, -20, -10, 49], "900 K": [-22, -20, -7, 67]}, "seebeck_coefficient_with_scattering_by_density_of_states_microvolt_per_K": {"300 K": [-6, -5, -3, 9], "600 K": [-9, -8, -4, 13], "900 K": [-10, -10, -5, 16]}, "seebeck_coefficient_by_axis_microvolt_per_K": {"a": {"300 K": [1, 1, 5, 23], "600 K": [3, 3, 12, 45], "900 K": [6, 8, 20, 63]}, "c": {"300 K": [-36, -37, -40, 34], "600 K": [-62, -62, -61, 61], "900 K": [-73, -73, -66, 80]}}, "conductivity_over_relaxation_time_1e18_per_ohm_m_s": {"300 K": [39, 39, 36, 83], "600 K": [40, 40, 38, 83], "900 K": [44, 44, 42, 83]}, "conductivity_over_relaxation_time_by_axis_1e18_per_ohm_m_s": {"a": {"300 K": [38, 38, 38, 96], "600 K": [39, 39, 40, 96], "900 K": [43, 43, 44, 96]}, "c": {"300 K": [41, 41, 32, 57], "600 K": [43, 42, 35, 57], "900 K": [46, 46, 40, 57]}}, "undoped_seebeck_coefficient_microvolt_per_K": {"300 K": -13, "600 K": -20, "900 K": -22}, "undoped_seebeck_coefficient_with_scattering_by_density_of_states_microvolt_per_K": {"300 K": -6, "600 K": -9, "900 K": -11}, "undoped_seebeck_coefficient_by_axis_microvolt_per_K": {"a": {"300 K": 1, "600 K": 2, "900 K": 6}, "c": {"300 K": -36, "600 K": -62, "900 K": -73}}, "undoped_conductivity_over_relaxation_time_1e18_per_ohm_m_s": {"300 K": 39, "600 K": 40, "900 K": 44}, "undoped_conductivity_over_relaxation_time_by_axis_1e18_per_ohm_m_s": {"a": {"300 K": 38, "600 K": 39, "900 K": 43}, "c": {"300 K": 42, "600 K": 43, "900 K": 46}}, "undoped_carriers_of_each_sign_per_cm3": {"300 K": 1.4e+20, "600 K": 1.5e+20, "900 K": 1.8e+20}, "fermi_level_below_the_valence_band_top_eV": {"300 K": [0.25, 0.25, 0.29, 0.65], "600 K": [0.25, 0.25, 0.3, 0.64], "900 K": [0.25, 0.26, 0.3, 0.63]}, "conductivity_mass_in_electron_masses": {"300 K": [0.22, 0.23, 0.24, 0.34], "600 K": [0.24, 0.24, 0.25, 0.34], "900 K": [0.26, 0.26, 0.27, 0.34]}, "seebeck_mass_in_electron_masses": {"300 K": [0.36, 0.36, 0.37, 0.86], "600 K": [0.38, 0.38, 0.4, 0.83], "900 K": [0.43, 0.43, 0.45, 0.81]}, "highest_power_factor_over_relaxation_time_1e10_W_per_m_K2_s": {"300 K": 5.5, "600 K": 20, "900 K": 38}, "doping_at_that_power_factor_per_cm3": {"300 K": 1e+21, "600 K": 1e+21, "900 K": 1e+21}, "seebeck_coefficient_at_that_power_factor_microvolt_per_K": {"300 K": 26, "600 K": 49, "900 K": 67}, "overlap_of_these_bands_eV": 0.43}, "ground_state": {"method": "r²SCAN", "program": "dft", "energy_above_hull_meV_per_atom": 0, "magnetic_order": "none"}, "notes_on_the_results": {"notes": ["The bands are r²SCAN's, corrected by a fit to HSE06's own levels at 55 k-points. Near the edges the fit misses a point that is left out of it by about 1 meV, on average.", "The bands have an overlap of 0.43 eV, against an overlap of 0.63 eV in r²SCAN with spin–orbit coupling. A narrow gap or an overlap can change much with the method, and these results with it.", "Within 0.3 eV of their top, the valence bands have maxima at Γ (one valley, shared by 2 bands).", "If the real crystal has a gap, even HSE06 may leave it too narrow or closed, since the structure was relaxed without one, which can move the bonds that set it.", "The undoped crystal's own electrons and holes change the coefficient by 10 μV/K or more up to 10²⁰ per cm³ at 300 K, up to 10²⁰ at 600 K and up to 10²⁰ at 900 K, and the second set's often at heavier doping and lower temperature too. Those values, of which some even have their sign reversed, hang on the overlap, and on giving electrons and holes the same relaxation time.", "The undoped values hang on the overlap, and the coefficient above all on the assumption that electrons and holes have the same relaxation time.", "The highest power factor is sought among the dopings of 10¹⁷ to 10²¹ per cm³ that give the coefficient the carriers' own sign, and leave the Fermi level within 0.5 eV of the overlap. At 300, 600 and 900 K it is still rising at one of those limits. At 300, 600 and 900 K its coefficient is under 100 μV/K in size, so the carriers' own conduction of heat would leave a poor thermoelectric."]}, "run_times": {"this_property": ["r²SCAN+SOC single point with band energies, 10 runs (6 atoms, 756 k-points): from 7 s (bands at 31 k-points) to 16 s (bands at 127 k-points) on 16 vCPUs (AMD EPYC), summing to 2.0 min.", "Gaussian-process model of a hybrid's correction to the bands, 3 runs: 2 s each on 4 vCPUs (AMD EPYC), summing to 6 s.", "HSE06+SOC single point with band energies, 2 runs (6 atoms, 75 k-points, light settings): 59 s (bands at 24 k-points) and 70 s (bands at 19 k-points) on 16 vCPUs (AMD EPYC).", "BoltzTraP2, band interpolation and Boltzmann transport (6 atoms, 6 bands, 711 irreducible k-points): 35 s on 4 vCPUs (AMD EPYC).", "BoltzTraP2, band interpolation and search for valleys (6 atoms, 6 bands, 711 irreducible k-points): 32 s on 4 vCPUs (AMD EPYC).", "Together these used 71 vCPU-minutes."]}}